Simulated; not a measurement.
{"step": "SiBr3N(CH3)2* → N(CH3)2* + SiBr3*", "face": "C54-TiSi₂(111)", "about": "Part of a network of reactions for the thermal atomic layer deposition of TiSi2 on itself. The slab was cut from the crystal at rev-vdW-DF2's lattice (a = 4.805, b = 8.267, c = 8.541 Å), and is 6.9 Å thick, with its lowest 42% of atoms held and Si outermost. In rev-vdW-DF2 it had the lowest surface energy of 26 endings of 9 low-index faces that aren't polar, each in its smallest cell, at chemical potentials midway between those of the film's equilibria with its two neighbouring solids. In rev-vdW-DF2's tests of this slab with Cl, CO and an adatom, a finer k-mesh than the energies' moved an energy of adsorption by up to 0.01 eV (1.1%), a wider cell (where the site was the same) by 0.006 eV (0.5%), and more held layers by 0.04 eV (3.5%), where the percentages are of those energies' mean size. The film is taken to be this form of the crystal, though it may grow in another, or be amorphous.", "method": "Plane-wave PAW DFT in our DFT code. rev-vdW-DF2 made the structures and vibrations, from starts that learned potentials proposed, and r²SCAN+rVV10, optB88-vdW and RPBE are single points on those structures. optB88-vdW is close kin to rev-vdW-DF2, so their agreement shows little, and RPBE has no dispersion, so it binds large fragments too weakly. A star marks what is adsorbed. Each fragment is alone in its cell on a clean face, where a film that grows is crowded and rough. Energies are electronic, with no zero-point energy unless they say so. The slab is Ti24Si48, with its lowest 30 atoms held, in a cell of 1.36 nm² by 25 Å, with a dipole correction. Its k-mesh is 2×2 shifted for structures and 3×3 for energies, which are extrapolated from a Gaussian smearing of 0.2 eV. Each energy had a search for lower electronic states. rev-vdW-DF2's also tested for a magnet, and the other methods have spin only where it found one. Wavenumbers are with the slab held still, so by the reduced mass the stretch of a bond to one of its atoms is too low, by up to about half where that atom is much the lighter. Reactants and products are each at their lowest found, and apart, from runs that aren't among those timed here. For a metal complex that any cycle doses, a whole silane, H2, O2, O3 and N2O, that is only among the forms in which it lands from the gas. Free molecules and solids were relaxed in rev-vdW-DF2 too, in cells and meshes of their own, and each method has one cutoff for them and the slab. Atoms count as bonded within 1.22 times the sum of their covalent radii plus 0.1 Å, and hollows of different stacking aren't told apart.", "search": "The learned potential PET-MAD began 36 scans and 80 guesses with the bonds half made, and refined the lowest. Another learned potential climbed from 32 copies of the lowest tops. DFT tried 2 of the lowest paths, and a lower one may exist. Moves between sites and conformers are taken to be faster than the step. One calculator jumped between all these structures, which is the likely cause of any warning on its trajectory's energy.", "known_errors": ["Against 15 barriers of small molecules on Ru, Rh, Ir and NiAl, derived from measurements (three are those of functionals that match molecular beams, one of them RPBE), the mean absolute error was 0.41 eV (46% of the mean size) in rev-vdW-DF2, 0.50 (55%) in r²SCAN+rVV10, 0.35 (39%) in optB88-vdW and 0.16 (18%) in RPBE. On average rev-vdW-DF2 put the 7 from the gas 0.56 eV (77%) too low, the 5 splittings on the surface 0.29 eV (31%) too low and the 3 recombinations 0.28 eV (22%) too high. In rev-vdW-DF2, 29 differences between them of over 0.2 eV (0.87 on average) were 58% off, and 86% had the right sign. So rev-vdW-DF2 missed our pass mark (0.2 eV and 25%, with differences under 50% off and 85% right in sign). RPBE met it. Trends between faces are barely tested. No measured case had a halogen, a precursor or a large ligand, or was on Mo or a silicide.", "A random 162 steps were searched again on PET-MAD alone, about three times as hard and from another seed. In rev-vdW-DF2 its top was over 0.1 eV lower (about 14% of a typical barrier) in 24, and that much higher in 11. Only 10 of the lower ones were converged saddles that lead to the products, and those were at most 0.5 eV lower.", "As a test of the program alone, VASP made r²SCAN+rVV10 single points on the same structures for 1099 steps of smaller fragments without spin. Its barriers differed from our DFT code's by a mean 0.004 eV (0.6% of their mean size), and by at most 0.03."], "outcome": "On the lowest proposed path DFT couldn't converge this step's saddle, so the barrier is only an estimate, which may be too high or too low. The top is no stationary point: DFT relaxed it with its reacting coordinates held where PET-MAD's path was highest, and with springs on any other bond within the adsorbate that was about to part. Its distances from the slab were held too, as a first relaxation slid away from that point or was otherwise unsound. ", "reaction_energy_eV": {"rev-vdW-DF2": -0.73, "r²SCAN+rVV10": -0.62, "optB88-vdW": -0.6, "RPBE": -0.32, "range": "0.41 eV, 72% of their mean size (0.13 eV without RPBE)", "signs": "agree"}, "in_rev-vdW-DF2": {"apart": {"SiBr3N(CH3)2*": "no bond to the slab", "SiBr3*": "Si to 1 Si and 1 Ti", "N(CH3)2*": "N to 1 Si and 1 Ti"}, "at_the_top": {"bonds_to_the_slab_Å": {"N5–Si(s)": [1.94], "Si10–Si(s)": [2.91]}, "own_bonds_Å": {"C1–N5": 1.48, "N5–C6": 1.48, "N5–Si10": 2.05, "Si10–Br11": 2.21, "Si10–Br12": 2.21, "Si10–Br13": 2.23}, "bader_charge_e": -0.23, "bader_charges_e": {"C1": 0.27, "N5": -1.47, "C6": 0.27, "Si10": 2.37, "Br11": -0.63, "Br12": -0.62, "Br13": -0.63}, "work_function_eV": {"clean": 4.68, "with_it": 3.99}, "largest_move_of_a_slab_atom_Å": 0.31, "wavenumbers_cm-1": "51i 15 22 31 44 55 75 87 119 129 169 205 215 245 257 269 325 382 425 493 497 847 1002 1062 1109 1125 1198 1375 1398 1412 1421 1432 1440 2915 2921 2990 2993 3026 3031", "structure_Å": "C1 0.00 0.00 2.38; H2 0.21 -0.01 3.46; H3 -0.48 -0.94 2.08; H4 0.94 0.11 1.81; N5 -0.87 1.15 2.04; C6 -0.26 2.42 2.49; H7 -0.05 2.39 3.57; H8 -0.94 3.26 2.26; H9 0.68 2.57 1.93; Si10 -2.72 0.95 2.90; Br11 -3.50 -1.08 2.54; Br12 -4.11 2.64 2.60; Br13 -2.12 1.03 5.06; Si(s) -1.58 1.18 0.24"}}, "notes": ["SiBr3N(CH3)2* is taken as it lands from the gas, with no full bond from its Si to the slab. A form with one may be much lower, and may be the one in which it lands on another face.", "Past the top further bonds part, to give N(CH3)2* + SiBr* + 2 Br*, so the path doesn't end at the equation's products, and any backward rate follows only from detailed balance.", "In RPBE the reactant lies above the free molecule at this structure, so that method's rates here mean little."], "run_times": ["a search for a fragment's poses with the learned potential PET-MAD (85 atoms): 694 s on 16 vCPUs (AMD EPYC).", "a search for a step's saddles with the learned potential PET-MAD (85 atoms): 3,161 s on 16 vCPUs (AMD EPYC).", "rev-vdW-DF2 search for a saddle and its ends in our DFT code, with the learned potential PET-MAD choosing the steps (85 atoms): 3,588 s on 16 vCPUs (AMD EPYC).", "rev-vdW-DF2 relaxation of a slab in our DFT code (72 atoms): 25 s on 16 vCPUs (AMD EPYC).", "rev-vdW-DF2 single point on a slab in our DFT code, with a search for lower electronic states, 3 runs (72 to 85 atoms): 14 to 272 s each on 16 vCPUs (AMD EPYC).", "r²SCAN+rVV10 single point on a slab in our DFT code, with a search for lower electronic states, 2 runs (72 to 85 atoms): 85 to 146 s each on 16 vCPUs (AMD EPYC).", "optB88-vdW single point on a slab in our DFT code, with a search for lower electronic states, 2 runs (72 to 85 atoms): 27 to 40 s each on 16 vCPUs (AMD EPYC).", "RPBE single point on a slab in our DFT code, with a search for lower electronic states, 2 runs (72 to 85 atoms): 19 to 30 s each on 16 vCPUs (AMD EPYC).", "searches for saddles and their ends with a learned potential, and not DFT (85 atoms): 43 s on one shared H100.", "rev-vdW-DF2 relaxation of a held top in our DFT code, with the learned potential PET-MAD choosing the steps (85 atoms): 71 s on 16 vCPUs (AMD EPYC).", "rev-vdW-DF2 force constants of an adsorbate by finite differences in our DFT code, 3 runs (85 atoms): 307 to 605 s each on 16 vCPUs (AMD EPYC)."]}